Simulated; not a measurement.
{"material": "amorphous Si₀.₇Sc₀.₃O₁.₈₅ on Si", "family": "amorphous insulators on silicon, germanium and other cubic channels", "design": {"channel": "Si", "host": "Si", "guest": "Sc", "share": 0.3, "nitrogen": 0}, "what": "one cell of amorphous Si₀.₇Sc₀.₃O₁.₈₅", "formula": "Sc12O74Si28", "method": "Quenched from the melt with the learned potential PET-MAD, which also gave the vibrations, and relaxed with its cell in r²SCAN (our DFT code). The gap with vibrations is from one snapshot, so its difference from the gap at rest is noisy. A gap is at Γ. It passes over one filled level for every 20 anions, and up to as many empty ones that are spread over fewer than ten atoms. The optical permittivity is from r²SCAN in VASP.", "check_against_measurements": {"summary": "This method failed its check, against internal photoemission from one group on 12 channels and photoemission from seven groups on silicon. Between channels, a change in the insulator's conduction edge over the channel's valence edge was 0.68 eV off (root mean square), where 0.5 was allowed and predicting no change gives 0.70. A change of insulator was 0.69 eV off for electrons, against 0.64, and 0.87 for holes, against 0.92. Without silica, both were about twice as far off as predicting no change. Against internal photoemission, the conduction edges of insulators other than silica lay 0.5 eV too low on silicon, on average, and 0.5 eV too high on germanium. Barriers for holes were 0.7 eV too high on average, and Al₂O₃'s and HfO₂'s on silicon 0.9 to 2.3 eV too high. Nine of the alloy channels weren't compared, SiGe among them. The channel's gap, which the barrier for electrons subtracts, is unchecked, as are the density, the permittivity and the bonds.", "properties": {}}, "caveats": ["By our own rule, a cell is partly crystallised if its cations' strongest Bragg peak is over half a perfect crystal's. Glassy ones have 0.15 to 0.4 of it, and some lie between.", "The hybrid's gaps of these glasses can miss those of real films by about 2 eV either way. Silica's is 9.9 eV against a measured 8.9 (Afanas'ev and Stesmans, 2000)."], "quench_ps": 13.8, "partly_crystallised": false, "density_g_cm3": 2.483, "optical_permittivity_zz": 2.463, "gap_ev": {"r2scan": 5.179, "hse06": 6.279, "dielectric_dependent_pbe0": 8.422, "dielectric_dependent_pbe0_with_vibrations": 8.256}, "cations": {"Sc": {"anions_around": 5.083, "median_bond_angstrom": 2.078}, "Si": {"anions_around": 4.0, "median_bond_angstrom": 1.626}}, "largest_force_left_ev_angstrom": 0.039, "structure_from_learned_potential": {"lattice_angstrom": [[11.835, 0.0, 0.0], [0.0, 11.835, 0.0], [0.0, 0.0, 11.835]], "sites_fractional": [["O", 0.5849, 0.1641, 0.6574], ["Sc", 0.8565, 0.7753, 0.0147], ["O", 0.4014, 0.9217, 0.5128], ["O", 0.4995, 0.0855, 0.4216], ["Si", 0.8686, 0.2299, 0.8526], ["O", 0.9098, 0.1737, 0.4603], ["Si", 0.5556, 0.7685, 0.3447], ["O", 0.3928, 0.372, 0.8377], ["Si", 0.3235, 0.3208, 0.9456], ["O", 0.0334, 0.2833, 0.1327], ["O", 0.2534, 0.4262, 0.9967], ["Si", 0.4422, 0.7501, 0.8136], ["O", 0.8786, 0.1087, 0.9137], ["Si", 0.4037, 0.7846, 0.5381], ["O", 0.0984, 0.9037, 0.2266], ["O", 0.1026, 0.6569, 0.6421], ["Si", 0.7631, 0.649, 0.7823], ["Si", 0.1234, 0.1979, 0.1934], ["O", 0.2161, 0.2826, 0.2549], ["Si", 0.9844, 0.5864, 0.6414], ["O", 0.3499, 0.041, 0.7834], ["O", 0.7961, 0.3072, 0.9404], ["O", 0.0973, 0.0804, 0.5303], ["O", 0.6045, 0.2081, 0.0125], ["O", 0.4719, 0.4621, 0.6547], ["Si", 0.2041, 0.7782, 0.9398], ["O", 0.3109, 0.0057, 0.3208], ["O", 0.9885, 0.2884, 0.8242], ["Si", 0.8159, 0.9872, 0.9171], ["O", 0.7976, 0.215, 0.7358], ["O", 0.3437, 0.1948, 0.6277], ["Si", 0.6718, 0.2558, 0.6969], ["O", 0.959, 0.5997, 0.5044], ["O", 0.6533, 0.2399, 0.3671], ["O", 0.2786, 0.7334, 0.5134], ["O", 0.9991, 0.4528, 0.6674], ["O", 0.6442, 0.4996, 0.2148], ["Sc", 0.6149, 0.5, 0.5705], ["Si", 0.025, 0.7922, 0.2103], ["O", 0.7606, 0.6934, 0.1343], ["O", 0.2687, 0.4362, 0.4064], ["Si", 0.1542, 0.5165, 0.977], ["Si", 0.8434, 0.5528, 0.4346], ["O", 0.6188, 0.3164, 0.8111], ["Sc", 0.219, 0.1372, 0.727], ["Sc", 0.3455, 0.3519, 0.6734], ["Si", 0.5298, 0.5362, 0.2694], ["O", 0.5116, 0.7332, 0.4724], ["O", 0.6897, 0.7804, 0.3344], ["O", 0.9224, 0.9008, 0.8807], ["O", 0.4664, 0.6279, 0.8591], ["Sc", 0.2849, 0.0468, 0.9409], ["O", 0.508, 0.6708, 0.2621], ["O", 0.6928, 0.3469, 0.595], ["Si", 0.4847, 0.1761, 0.0782], ["Sc", 0.7848, 0.2798, 0.4558], ["O", 0.509, 0.1686, 0.2122], ["O", 0.8483, 0.6207, 0.3181], ["O", 0.9937, 0.9419, 0.6814], ["Sc", 0.2343, 0.9647, 0.1807], ["Sc", 0.4616, 0.0574, 0.6461], ["O", 0.0648, 0.1332, 0.302], ["Si", 0.0669, 0.3856, 0.766], ["Si", 0.1611, 0.3637, 0.3518], ["O", 0.198, 0.6475, 0.9755], ["O", 0.4164, 0.464, 0.2326], ["O", 0.7145, 0.9835, 0.8252], ["O", 0.3106, 0.781, 0.8466], ["O", 0.0097, 0.7586, 0.0775], ["O", 0.1094, 0.8085, 0.8389], ["O", 0.2364, 0.8813, 0.0216], ["O", 0.0821, 0.6967, 0.2914], ["Si", 0.0408, 0.1667, 0.4342], ["Sc", 0.2215, 0.7674, 0.6875], ["O", 0.5342, 0.8416, 0.8503], ["O", 0.0993, 0.4861, 0.8544], ["O", 0.1086, 0.2876, 0.453], ["O", 0.6706, 0.5556, 0.737], ["O", 0.1837, 0.1094, 0.1096], ["Si", 0.5295, 0.1974, 0.3439], ["O", 0.4109, 0.7557, 0.6741], ["Sc", 0.5315, 0.4835, 0.8218], ["Sc", 0.745, 0.5258, 0.0851], ["O", 0.0636, 0.4373, 0.2892], ["Si", 0.4231, 0.9778, 0.3853], ["O", 0.1769, 0.3239, 0.7126], ["Si", 0.6593, 0.3137, 0.9457], ["O", 0.066, 0.5027, 0.077], ["O", 0.6247, 0.4411, 0.9801], ["O", 0.2544, 0.2125, 0.8963], ["O", 0.5063, 0.4942, 0.4086], ["Si", 0.7951, 0.7318, 0.2621], ["O", 0.7804, 0.925, 0.0303], ["O", 0.4055, 0.2841, 0.0477], ["Si", 0.0033, 0.4163, 0.1632], ["O", 0.8522, 0.4204, 0.4171], ["O", 0.885, 0.6364, 0.7178], ["O", 0.5754, 0.9326, 0.658], ["O", 0.8945, 0.8235, 0.2519], ["Si", 0.0825, 0.9498, 0.5743], ["O", 0.0544, 0.8569, 0.4819], ["O", 0.7333, 0.5897, 0.5039], ["Sc", 0.1077, 0.7069, 0.4497], ["O", 0.4314, 0.2864, 0.3852], ["O", 0.718, 0.7746, 0.7487], ["Si", 0.3972, 0.414, 0.3597], ["O", 0.4197, 0.0635, 0.0385], ["O", 0.121, 0.032, 0.8434], ["O", 0.4955, 0.8861, 0.3133], ["Si", 0.0382, 0.9292, 0.8113], ["O", 0.2008, 0.9236, 0.6407], ["O", 0.7879, 0.6415, 0.918], ["Si", 0.6383, 0.8853, 0.7659], ["O", 0.8723, 0.4425, 0.1466]]}, "structure_after_r2scan": {"lattice_angstrom": [[11.801, -0.205, -0.322], [-0.205, 11.989, -0.062], [-0.322, -0.062, 11.875]], "sites_fractional": [["O", 0.5612, 0.1798, 0.6635], ["Sc", 0.8377, 0.7774, 0.0169], ["O", 0.4027, 0.9135, 0.5042], ["O", 0.5114, 0.0706, 0.4008], ["Si", 0.8721, 0.2296, 0.8472], ["O", 0.9057, 0.1628, 0.4555], ["Si", 0.548, 0.7532, 0.3487], ["O", 0.3949, 0.3799, 0.8311], ["Si", 0.3307, 0.3394, 0.9425], ["O", 0.0468, 0.2855, 0.1338], ["O", 0.2678, 0.4473, 0.9888], ["Si", 0.4497, 0.7484, 0.8146], ["O", 0.8908, 0.1121, 0.9074], ["Si", 0.4037, 0.7811, 0.5383], ["O", 0.083, 0.896, 0.2226], ["O", 0.1016, 0.6562, 0.6418], ["Si", 0.7593, 0.6728, 0.7564], ["Si", 0.1261, 0.1945, 0.1975], ["O", 0.2214, 0.2718, 0.2736], ["Si", 0.9773, 0.5935, 0.635], ["O", 0.3385, 0.0604, 0.7942], ["O", 0.8125, 0.3083, 0.9365], ["O", 0.0946, 0.0672, 0.5187], ["O", 0.6187, 0.2269, 0.0151], ["O", 0.4748, 0.4612, 0.6526], ["Si", 0.2147, 0.7843, 0.9357], ["O", 0.3124, 0.9925, 0.3126], ["O", 0.9903, 0.2875, 0.8097], ["Si", 0.8302, 0.9892, 0.9128], ["O", 0.7868, 0.2107, 0.7354], ["O", 0.3227, 0.2033, 0.6342], ["Si", 0.6634, 0.2616, 0.6991], ["O", 0.955, 0.5972, 0.4953], ["O", 0.6602, 0.2354, 0.3765], ["O", 0.2769, 0.7259, 0.5144], ["O", 0.9847, 0.4632, 0.6713], ["O", 0.6271, 0.4775, 0.2277], ["Sc", 0.6162, 0.4959, 0.5702], ["Si", 0.0122, 0.7802, 0.2139], ["O", 0.7406, 0.6889, 0.1323], ["O", 0.2791, 0.4113, 0.4362], ["Si", 0.1593, 0.5251, 0.9824], ["Si", 0.8385, 0.541, 0.4251], ["O", 0.6279, 0.3305, 0.8131], ["Sc", 0.2074, 0.162, 0.7443], ["Sc", 0.3379, 0.3626, 0.6638], ["Si", 0.5161, 0.5193, 0.2781], ["O", 0.5081, 0.7259, 0.477], ["O", 0.6828, 0.7658, 0.3389], ["O", 0.9319, 0.9049, 0.8771], ["O", 0.4667, 0.6257, 0.8551], ["Sc", 0.2823, 0.0632, 0.9504], ["O", 0.4977, 0.6513, 0.2683], ["O", 0.693, 0.3473, 0.5979], ["Si", 0.4969, 0.1984, 0.0731], ["Sc", 0.7918, 0.275, 0.4691], ["O", 0.516, 0.1874, 0.2075], ["O", 0.8278, 0.6014, 0.3026], ["O", 0.0017, 0.9345, 0.674], ["Sc", 0.2177, 0.9585, 0.1789], ["Sc", 0.4371, 0.0678, 0.6611], ["O", 0.0584, 0.1289, 0.2964], ["Si", 0.0606, 0.3977, 0.7666], ["Si", 0.1657, 0.3501, 0.3677], ["O", 0.1965, 0.6585, 0.9781], ["O", 0.3989, 0.444, 0.2468], ["O", 0.7261, 0.9805, 0.8186], ["O", 0.3215, 0.7828, 0.8502], ["O", 0.9857, 0.7411, 0.0845], ["O", 0.1194, 0.8155, 0.8333], ["O", 0.2405, 0.8885, 0.02], ["O", 0.0761, 0.6887, 0.291], ["Si", 0.035, 0.1544, 0.4293], ["Sc", 0.2254, 0.7689, 0.6869], ["O", 0.5512, 0.8346, 0.8513], ["O", 0.087, 0.4907, 0.8657], ["O", 0.1032, 0.2752, 0.4589], ["O", 0.6688, 0.5682, 0.7254], ["O", 0.1838, 0.1091, 0.1137], ["Si", 0.5362, 0.1907, 0.3422], ["O", 0.4126, 0.7575, 0.6757], ["Sc", 0.5397, 0.4895, 0.8169], ["Sc", 0.7486, 0.5149, 0.1287], ["O", 0.0811, 0.4326, 0.2998], ["Si", 0.4269, 0.964, 0.378], ["O", 0.1731, 0.3477, 0.7156], ["Si", 0.6783, 0.3265, 0.9465], ["O", 0.0878, 0.5019, 0.0902], ["O", 0.6546, 0.4519, 0.9857], ["O", 0.2498, 0.2302, 0.9054], ["O", 0.5053, 0.4812, 0.4168], ["Si", 0.7816, 0.7227, 0.2623], ["O", 0.7953, 0.9359, 0.0277], ["O", 0.4215, 0.3066, 0.042], ["Si", 0.021, 0.4153, 0.1695], ["O", 0.8558, 0.4114, 0.4132], ["O", 0.8792, 0.6542, 0.6959], ["O", 0.5528, 0.9509, 0.6709], ["O", 0.887, 0.8094, 0.2638], ["Si", 0.0873, 0.9415, 0.5687], ["O", 0.0556, 0.8446, 0.4791], ["O", 0.7317, 0.5764, 0.4914], ["Sc", 0.107, 0.6981, 0.4495], ["O", 0.4396, 0.2694, 0.3949], ["O", 0.7038, 0.787, 0.7071], ["Si", 0.3978, 0.3921, 0.3735], ["O", 0.4302, 0.0875, 0.0268], ["O", 0.1206, 0.0393, 0.8409], ["O", 0.489, 0.8663, 0.3104], ["Si", 0.0433, 0.93, 0.8064], ["O", 0.2094, 0.9192, 0.6354], ["O", 0.785, 0.6819, 0.8895], ["Si", 0.6361, 0.8915, 0.7578], ["O", 0.8889, 0.4367, 0.1541]]}, "run_times": ["r²SCAN and HSE06 on the channel's crystal in our DFT code (8 atoms): 26 s on 16 vCPUs (Intel Xeon).", "melt, quench and vibrations of the glass with PET-MAD, 6 runs (114 atoms): 978 to 2,525 s each on 4 vCPUs (AMD EPYC, Intel Xeon).", "r²SCAN relaxation of the glass in our DFT code, 6 runs (114 atoms): 125 to 663 s each on 16 vCPUs (AMD EPYC, Intel Xeon).", "levels of the glass in our DFT code, once with HSE06 and twice with dielectric-dependent PBE0, 6 runs (114 atoms): 268 to 544 s each on 16 vCPUs (AMD EPYC, Intel Xeon).", "melt and quench of the insulator on the channel with PET-MAD, 10 runs (235 atoms): 844 to 1,925 s each on 16 vCPUs (AMD EPYC, Intel Xeon).", "r²SCAN relaxation of the stack in our DFT code, 10 runs (235 atoms): 101 to 236 s each on 16 vCPUs (AMD EPYC, Intel Xeon)."]}